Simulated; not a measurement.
{"property": "hyperfine couplings of a paramagnetic defect, as ESR and ENDOR would see them", "host": "wurtzite GaN", "formula": "GaN", "defect": "K on a site of Ga", "symbol": "K_Ga", "charge": -1, "spin_S": "1/2", "method": "Every coupling is calculated by DFT, and not measured, in the plane-wave PAW program VASP 6.6.1 (a patched build), with the tensors as in Szász, Hornos, Marsman and Gali (Phys. Rev. B 88, 075202). Each is under its method's name: the screened hybrid HSE06; DD-PBE0, an unscreened hybrid with a share of 1/ε∞ = 0.184 of exact exchange (with ε∞ from r²SCAN in our DFT code); the meta-GGA r²SCAN; or the GGA PBEsol. With less exact exchange a trapped carrier tends to spread further. The cell has 156 sites, on r²SCAN's lattice from our DFT code, with the Γ point alone, a cutoff of 405 eV and the PAW files Ga_d_GW, K_sv and N. The starting structure and the spin came from an earlier search over sites, shapes and spins, in r²SCAN and HSE06 in our DFT code. HSE06 relaxed it at that spin, aiming at forces under 0.05 eV/Å. Each method was then made self-consistent at that one structure and spin, from HSE06's orbitals. To show the one k-point's error, which is probably smaller in the hybrids, PBEsol was also run on a 2×2×2 Monkhorst–Pack mesh. The contact term includes VASP's perturbative term for the core's polarisation at N, which VASP finds with a GGA's potential in every method. It leaves out the frozen core's polarisation at Ga and K. The calculation is scalar-relativistic, with no spin–orbit coupling, and so has no g shift and no orbital term. It has no vibrations either. Nuclear spins, moments and abundances are from EasySpin's table, after Stone (IAEA INDC(NDS)-0658 and 0650).", "lab_check": "For nuclei other than transition-metal guests' own, the method passed its check against 73 measured couplings of 45 centres: HSE06's median error in a coupling's size was 7%, with 65 within 30%. DD-PBE0's was 7%, r²SCAN's 10% and PBEsol's 19%. HSE06's median error in 16 measured quadrupole couplings' sizes was 8%, and 58 of 71 centres had the point group of their source's model. Signs weren't checked, and many of the measured values were read from abstracts or from others' tables. Another 8 measured centres have no finished calculation.", "known_error": "In tests in HSE06 on a few centres, the largest coupling of the atom with the most spin changed by up to 7% in a cell twice as large (5 centres, in SiC, AlN, Si₃N₄ and HfO₂), by up to 3% with a higher cutoff and finer grids (9 centres), and by under 1% when relaxed further (10). In the first two of those tests, weaker couplings changed by up to 11% and 6%. All of those were at the Γ point. For five more centres in smaller cells of InGaZnO₄, In₂O₃ and ZnO, three of them at a mean-value point, the higher cutoff and finer grids changed none by over 4%. In narrower gaps the spin reaches further, and the errors are larger: for Se⁺ in Si, in PBEsol, 512 sites on a mesh changed the nearest Si's coupling by about 20%, and a weaker one by over a factor of two. Each PAW file was tested on a few small radicals or free ions, against all-electron X2C in PySCF in the same functional, with the coupling's operator by our own code. Each isotope below has VASP's error in a for the worst test with s-like spin, and for the worst with pure p or d spin, whose a comes from polarisation alone, where there was such a test. Those errors are percentages of the all-electron HSE06 value, and a positive one lies on the side away from zero. With p or d spin, much of r²SCAN's and PBEsol's difference from HSE06 in a is this error in the core's treatment, so b and the atoms' spins compare the functionals more fairly. The field gradients weren't tested in that way. Quadrupole couplings of B, Zn, Ga, Ge and In may be somewhat off. Searching 47 defects again, with three times the random moves, found a state that was over 0.1 eV lower at 5 of their 154 stable charges (3%), all in oxides.", "definitions": "Couplings are for H = S·A·I, with the state's whole spin S, and include the sign of the isotope's magnetic moment. The isotropic part a is the contact term. The axial part b is half of the dipolar principal value of largest size, so an axial tensor has a + 2b along its axis and a − b across it. At g = 2, 28.0 MHz splits a line by 1 mT. Vzz is the electric field gradient's principal value of largest size, and η is |Vxx − Vyy|/|Vzz|. In the methods other than HSE06, b and Vzz are from the principal values whose axes lie nearest to HSE06's. An atom's spin is the net spin, in electrons, of all the space that is nearer to it than to any other atom, so a vacancy's is shared among its neighbours. The parts by angular momentum are those within its PAW sphere, which misses much of a diffuse orbital and can take in some of a neighbour's. Places are in Å from the defect's middle. They and the axes are in the Cartesian frame of the primitive cell below. A small v is a vacancy.", "structure_in_HSE06": {"in_words": "One K lies on a 4-fold site of Ga, with 5 N at 2.33 to 3.12 Å.", "atoms_as_element_x_y_z_spin": ["K 0.00 0.00 0.00 0.04", "N 1.91 1.09 -0.75 0.83", "N -2.06 1.01 -0.70 0.01", "N -0.15 -2.29 -0.70 0.01", "N -0.15 -0.09 2.41 0.01"]}, "spin_on_all_atoms_by_element": {"HSE06": {"Ga": -0.02, "K": 0.04, "N": 0.98}, "DD-PBE0": {"Ga": -0.01, "K": 0.04, "N": 0.97}, "r²SCAN": {"Ga": -0.02, "K": 0.04, "N": 0.98}, "PBEsol": {"Ga": 0.0, "K": 0.04, "N": 0.95}, "PBEsol on the mesh": {"Ga": 0.0, "K": 0.04, "N": 0.95}}, "isotopes": {"³⁹K": {"I": "3/2", "γ/2π_MHz/T": 1.989, "Q_barn": 0.0585, "natural_abundance_percent": 93.2581, "tests_on_radicals": {"with s-like spin": {"all_electron_a_in_HSE06_MHz": 217, "VASP's_error_percent": {"HSE06": -9, "r²SCAN": -9, "PBEsol": -7}}}}, "¹⁴N": {"I": "1", "γ/2π_MHz/T": 3.078, "Q_barn": 0.02044, "natural_abundance_percent": 99.632, "tests_on_radicals": {"with s-like spin": {"all_electron_a_in_HSE06_MHz": 127, "VASP's_error_percent": {"HSE06": 2, "r²SCAN": 13, "PBEsol": 5}}, "with pure p spin": {"all_electron_a_in_HSE06_MHz": 26.2, "VASP's_error_percent": {"HSE06": 6, "r²SCAN": 67, "PBEsol": 22}}, "VASP's_error_in_b_in_HSE06_percent": 3}}, "⁶⁹Ga": {"I": "3/2", "γ/2π_MHz/T": 10.248, "Q_barn": 0.171, "natural_abundance_percent": 60.108, "tests_on_radicals": {"with s-like spin": {"all_electron_a_in_HSE06_MHz": 1783, "VASP's_error_percent": {"HSE06": -1, "r²SCAN": -3, "PBEsol": 0}}, "with pure p spin": {"all_electron_a_in_HSE06_MHz": -310, "VASP's_error_percent": {"HSE06": 22, "r²SCAN": 31, "PBEsol": 5}}, "VASP's_error_in_b_in_HSE06_percent": -2}}}, "about_the_shells": "No symmetry was imposed on the runs. The approximate point group has those of the crystal's operations that keep the nearby atoms within 0.07 Å (0.2 Å in a flexible network, if its bonds match), and the main spins and their couplings within 15%, in HSE06 or on a mesh if one was run. Spins and tensors are averaged over it, since the supercell and its k-point often have less symmetry than the defect. Where they split like nuclei by more than that, the group found is too low. A shell is the nuclei of one element that lie about as far from the defect's middle and whose principal values match within about 5% of the largest, by symmetry or by chance. Its values are their mean, and its place, neighbours and axis are those of one of them. Only the defect's own atoms, those with the most spin and the most strongly coupled are given, and none that lies nearly as close to the defect's image in the next cell. The values are for one frozen structure, whose spin can be gathered on fewer atoms than ESR finds. A real centre that hops or tunnels between like distortions shows their average, and one on another of the host's sites may differ.", "approximate_point_group": "Cs", "shells": [{"nucleus": "³⁹K", "count": 1, "role": "the defect's own", "place_Å": "0.00 0.00 0.00", "from_the_nearest_atom_with_the_most_spin_Å": 2.33, "neighbours": "5 N at 2.33 to 3.12 Å", "spin_on_each_atom": {"HSE06": 0.043, "DD-PBE0": 0.043, "r²SCAN": 0.042, "PBEsol": 0.044, "PBEsol on the mesh": 0.044}, "spin_in_its_sphere_in_HSE06": {"s": 0.001, "p": 0.023, "d": 0.009}, "isotropic_a_MHz": {"HSE06": 12.2, "DD-PBE0": 8.38, "r²SCAN": 6.89, "PBEsol": -4.57, "PBEsol on the mesh": -4.65}, "axial_b_MHz": {"HSE06": 6.68, "DD-PBE0": 6.89, "r²SCAN": 6.9, "PBEsol": 7.51, "PBEsol on the mesh": 7.5}, "principal_values_in_HSE06_MHz": [25.6, 5.52, 5.52], "axis_of_b_in_HSE06": "0.82 0.48 -0.31", "quadrupole_coupling_eQVzz/h_MHz": {"HSE06": 4.72, "DD-PBE0": 4.82, "r²SCAN": 4.5, "PBEsol": 4.76, "PBEsol on the mesh": 4.77}, "η_in_HSE06": 0.14}, {"nucleus": "¹⁴N", "count": 1, "role": "the one with the most spin in HSE06", "place_Å": "1.91 1.09 -0.75", "neighbours": "3 Ga at 1.94 to 1.96 Å and 1 K at 2.33 Å", "spin_on_each_atom": {"HSE06": 0.831, "DD-PBE0": 0.802, "r²SCAN": 0.773, "PBEsol": 0.583, "PBEsol on the mesh": 0.584}, "spin_in_its_sphere_in_HSE06": {"s": 0.022, "p": 0.55}, "isotropic_a_MHz": {"HSE06": 31.9, "DD-PBE0": 28.8, "r²SCAN": 54.6, "PBEsol": 18.2, "PBEsol on the mesh": 18.1}, "core's_part_of_a_in_HSE06_MHz": -40.2, "axial_b_MHz": {"HSE06": 39.4, "DD-PBE0": 38.4, "r²SCAN": 37.5, "PBEsol": 27.5, "PBEsol on the mesh": 27.5}, "principal_values_in_HSE06_MHz": [111, -7.6, -7.55], "axis_of_b_in_HSE06": "0.82 0.48 -0.31", "quadrupole_coupling_eQVzz/h_MHz": {"HSE06": 3.95, "DD-PBE0": 3.72, "r²SCAN": 3.35, "PBEsol": 1.64, "PBEsol on the mesh": 1.63}, "η_in_HSE06": 0.04}, {"nucleus": "⁶⁹Ga", "count": 2, "place_Å": "1.50 2.78 0.09", "from_the_nearest_atom_with_the_most_spin_Å": 1.94, "neighbours": "4 N at 1.93 to 1.94 Å", "spin_on_each_atom": {"HSE06": -0.008, "DD-PBE0": -0.007, "r²SCAN": -0.009, "PBEsol": -0.004, "PBEsol on the mesh": -0.004}, "spin_in_its_sphere_in_HSE06": {"s": -0.005, "p": -0.013, "d": 0.007}, "isotropic_a_MHz": {"HSE06": -88.9, "DD-PBE0": -83.9, "r²SCAN": -85.5, "PBEsol": -63.2, "PBEsol on the mesh": -63.5}, "axial_b_MHz": {"HSE06": -1.45, "DD-PBE0": -1.28, "r²SCAN": -1.9, "PBEsol": -1.02, "PBEsol on the mesh": -0.99}, "principal_values_in_HSE06_MHz": [-91.8, -88.1, -86.7], "axis_of_b_in_HSE06": "-0.12 0.88 0.46", "quadrupole_coupling_eQVzz/h_MHz": {"HSE06": 17.1, "DD-PBE0": 16.5, "r²SCAN": 15.3, "PBEsol": 12.4, "PBEsol on the mesh": 12.4}, "η_in_HSE06": 0.55}, {"nucleus": "⁶⁹Ga", "count": 1, "place_Å": "1.50 0.86 -2.65", "from_the_nearest_atom_with_the_most_spin_Å": 1.96, "neighbours": "4 N at 1.93 to 1.96 Å", "spin_on_each_atom": {"HSE06": -0.004, "DD-PBE0": -0.003, "r²SCAN": -0.005, "PBEsol": -0.001, "PBEsol on the mesh": -0.001}, "spin_in_its_sphere_in_HSE06": {"s": -0.005, "p": -0.012, "d": 0.009}, "isotropic_a_MHz": {"HSE06": -78.2, "DD-PBE0": -74.8, "r²SCAN": -79.2, "PBEsol": -59.7, "PBEsol on the mesh": -59.3}, "axial_b_MHz": {"HSE06": -2.58, "DD-PBE0": -2.45, "r²SCAN": -2.85, "PBEsol": -2.13, "PBEsol on the mesh": -2.12}, "principal_values_in_HSE06_MHz": [-83.4, -78.1, -73.3], "quadrupole_coupling_eQVzz/h_MHz": {"HSE06": 21.2, "DD-PBE0": 20.5, "r²SCAN": 19.2, "PBEsol": 16.0, "PBEsol on the mesh": 16.0}, "η_in_HSE06": 0.12}, {"nucleus": "¹⁴N", "count": 2, "place_Å": "3.09 3.64 -0.58", "from_the_nearest_atom_with_the_most_spin_Å": 2.81, "neighbours": "4 Ga at 1.93 to 1.96 Å", "spin_on_each_atom": {"HSE06": 0.041, "DD-PBE0": 0.043, "r²SCAN": 0.044, "PBEsol": 0.045, "PBEsol on the mesh": 0.043}, "spin_in_its_sphere_in_HSE06": {"s": 0.002, "p": 0.03}, "isotropic_a_MHz": {"HSE06": 5.05, "DD-PBE0": 4.63, "r²SCAN": 5.45, "PBEsol": 3.19, "PBEsol on the mesh": 3.63}, "core's_part_of_a_in_HSE06_MHz": -2.22, "axial_b_MHz": {"HSE06": 2.38, "DD-PBE0": 2.51, "r²SCAN": 2.59, "PBEsol": 2.48, "PBEsol on the mesh": 2.34}, "principal_values_in_HSE06_MHz": [9.8, 2.68, 2.66], "axis_of_b_in_HSE06": "0.50 0.86 0.04", "quadrupole_coupling_eQVzz/h_MHz": {"HSE06": -0.26, "DD-PBE0": -0.24, "r²SCAN": -0.25, "PBEsol": -0.27, "PBEsol on the mesh": -0.29}, "η_in_HSE06": 0.51}, {"nucleus": "⁶⁹Ga", "count": 2, "caution": "Some of these results are doubtful; see the notes after them.", "place_Å": "6.27 -0.10 0.08", "from_the_nearest_atom_with_the_most_spin_Å": 4.59, "neighbours": "4 N at 1.93 to 1.95 Å", "spin_on_each_atom": {"HSE06": 0.004, "DD-PBE0": 0.004, "r²SCAN": 0.004, "PBEsol": 0.004, "PBEsol on the mesh": 0.004}, "spin_in_its_sphere_in_HSE06": {"p": 0.004, "d": 0.001}, "isotropic_a_MHz": {"HSE06": 3.84, "DD-PBE0": 3.07, "r²SCAN": 1.98, "PBEsol": 0.3, "PBEsol on the mesh": 4.23}, "axial_b_MHz": {"HSE06": 2.77, "DD-PBE0": 2.97, "r²SCAN": 3.09, "PBEsol": 3.11, "PBEsol on the mesh": 2.96}, "principal_values_in_HSE06_MHz": [9.38, 1.13, 1.02], "axis_of_b_in_HSE06": "0.77 -0.53 0.36", "quadrupole_coupling_eQVzz/h_MHz": {"HSE06": -3.69, "DD-PBE0": -3.66, "r²SCAN": -3.52, "PBEsol": -3.03, "PBEsol on the mesh": -3.0}, "η_in_HSE06": 0.39, "notes_on_the_results": {"caution": ["Between the one k-point and the mesh, PBEsol differs by over a third in this shell's largest hyperfine coupling, so every method is rough there."]}}, {"nucleus": "⁶⁹Ga", "count": 1, "place_Å": "4.66 2.68 0.07", "from_the_nearest_atom_with_the_most_spin_Å": 3.27, "neighbours": "4 N at 1.94 to 1.95 Å", "spin_on_each_atom": {"HSE06": -0.002, "DD-PBE0": -0.002, "r²SCAN": -0.002, "PBEsol": -0.001, "PBEsol on the mesh": -0.001}, "spin_in_its_sphere_in_HSE06": {"p": -0.001}, "isotropic_a_MHz": {"HSE06": -5.43, "DD-PBE0": -5.54, "r²SCAN": -6.07, "PBEsol": -6.72, "PBEsol on the mesh": -7.22}, "axial_b_MHz": {"HSE06": 0.54, "DD-PBE0": 0.54, "r²SCAN": 0.56, "PBEsol": 0.45, "PBEsol on the mesh": 0.43}, "principal_values_in_HSE06_MHz": [-6.27, -5.68, -4.34], "axis_of_b_in_HSE06": "0.82 0.47 0.33", "quadrupole_coupling_eQVzz/h_MHz": {"HSE06": 3.56, "DD-PBE0": 3.54, "r²SCAN": 3.54, "PBEsol": 3.48, "PBEsol on the mesh": 3.58}, "η_in_HSE06": 0.68}, {"nucleus": "⁶⁹Ga", "count": 1, "place_Å": "-0.15 -0.09 -5.09", "from_the_nearest_atom_with_the_most_spin_Å": 4.95, "neighbours": "4 N at 1.94 to 1.98 Å", "spin_on_each_atom": {"HSE06": 0.0, "DD-PBE0": 0.0, "r²SCAN": 0.0, "PBEsol": 0.0, "PBEsol on the mesh": 0.0}, "isotropic_a_MHz": {"HSE06": -4.66, "DD-PBE0": -4.9, "r²SCAN": -6.03, "PBEsol": -5.48, "PBEsol on the mesh": -5.45}, "axial_b_MHz": {"HSE06": 0.18, "DD-PBE0": 0.17, "r²SCAN": 0.13, "PBEsol": -0.1, "PBEsol on the mesh": -0.13}, "principal_values_in_HSE06_MHz": [-4.85, -4.84, -4.3], "axis_of_b_in_HSE06": "0.34 0.20 0.92", "quadrupole_coupling_eQVzz/h_MHz": {"HSE06": 4.57, "DD-PBE0": 4.49, "r²SCAN": 4.47, "PBEsol": 3.91, "PBEsol on the mesh": 3.97}, "η_in_HSE06": 0.41}], "agreement_between_methods": {"about": "Each is against HSE06. The overlap is 1 − Σ|s − s′|/Σ(|s| + |s′|) over all atoms, and is 1 where their spins are the same. The counts and the mean are over the shells above that have a principal value of 5 MHz or more in HSE06, and the mean is of the changes' sizes, in the principal value whose axis lies nearest to that of HSE06's largest.", "DD-PBE0": {"overlap_of_the_atoms'_spins": 0.97, "shells_with_the_same_sign_of_a": "7 of 7", "same_strongest_shell": true, "mean_change_in_the_largest_principal_value_percent": 5}, "r²SCAN": {"overlap_of_the_atoms'_spins": 0.94, "shells_with_the_same_sign_of_a": "7 of 7", "same_strongest_shell": true, "mean_change_in_the_largest_principal_value_percent": 10}, "PBEsol": {"overlap_of_the_atoms'_spins": 0.76, "shells_with_the_same_sign_of_a": "6 of 7", "same_strongest_shell": true, "mean_change_in_the_largest_principal_value_percent": 30}}, "host_crystal": {"space_group": "P6_3mc", "primitive_cell_Å": ["3.1839 0.0000 0.0000", "-1.5920 2.7574 0.0000", "0.0000 0.0000 5.1846"], "supercell_matrix": [[3, -1, 1], [-2, -3, 2], [1, -2, -2]], "nearest_image_Å": 12.6}, "run_times": ["a rough start in PBEsol or PBEsol+U, an HSE06 relaxation, and the couplings in HSE06 and then in the three other methods, and in PBEsol on a mesh, in VASP (156 atoms): 6,658 s on 32 vCPUs (Intel Xeon)."]}